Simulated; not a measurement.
{"formula": "Sc6Ni5Ge", "space_group": "Cmmm", "property": "optical response and colour of a metal", "method": {"name": "r²SCAN", "program": "dft", "known_error": "In our tests on 21 metals, its reflectance near 633 nm missed the measured one by 4 percentage points in the median, but by 19 to 28 in copper, TiN and AuAl₂, and in an earlier test by 38 in VN."}, "notes": ["The spectrum is that of independent particles, without local fields or spin–orbit coupling. The free electrons' damping isn't calculated, but taken as 0.1 eV. The transitions between bands are smeared by 0.1 eV, and their lifetimes, which would smooth peaks and dips, are left out.", "A reflectance is a flat surface's at normal incidence, and the colour is that of its mirror reflection in daylight. They and ε are means over polarisations. The film is free-standing and has that mean ε, and the sunlight is AM1.5G. The sphere is far smaller than the wavelength, and a value for a range is a mean over photon energy. The dip is the lowest clear local minimum from 390 to 750 nm, and its place is only rough.", "The lowest plasmon is taken as the first energy at which ε₁ rises through zero with an ε₂ under 2, or under 5 if that zero is sharp. The strongest peak of energy loss can lie far higher. Over 8 eV ε₁ often grazes zero, so the plasmon can be many eV wide, and another zero could have counted. Its energy hasn't been tested against measurement."], "structure": {"cell": {"a": 4.493, "b": 13.493, "c": 6.374}, "sites": [["Sc", "4k", 0, 0, 0.2406], ["Sc", "8n", 0, 0.3296, 0.2456], ["Ni", "2b", 0.5, 0, 0], ["Ni", "4i", 0, 0.1643, 0], ["Ni", "4j", 0, 0.167, 0.5], ["Ge", "2c", 0.5, 0, 0.5]], "relaxed_in": "r²SCAN", "starting_structure": "a guess, made by putting other elements into a known structure and scaling its cell"}, "values": {"unscreened_plasma_energy_of_free_electrons_eV": 4.34, "least_unscreened_plasma_energy_over_polarisations_eV": 4.15, "polarisation_of_plasmon_and_onset": "none, as they are those of the mean ε", "lowest_plasmon_eV": 13.79, "interband_onset_eV": null, "reflectance_percent": {"450 nm": 41, "550 nm": 35, "633 nm": 35, "650 nm": 34}, "permittivity_at_633_nm": {"ε1": 2.5, "ε2": 8.5}, "dip_in_reflectance": {"wavelength_nm": 660, "reflectance_percent": 34}, "interband_ε2": {"0.5 eV": 72, "0.75 eV": 32, "1 eV": 15, "1.25 eV": 8.3, "1.5 eV": 5.8, "2 eV": 8.4, "3 eV": 13, "5 eV": 10}, "colour_CIELAB": {"L*": 66, "a*": 1, "b*": -6, "C*": 6}, "sunlight_absorbed_by_an_opaque_piece_percent": 44, "daylight_through_a_10_nm_film_percent": 42, "width_of_hyperbolic_range_eV": 0.0, "absorption_of_a_small_sphere_in_water_um2_per_um3": {"400 to 700 nm": 16, "700 to 1350 nm": 12}, "mean_interband_ε2_from_800_to_2500_nm": 22}, "ground_state": {"method": "r²SCAN", "program": "dft", "energy_above_hull_meV_per_atom": 57, "magnetic_order": "none"}, "notes_on_the_results": {"notes": ["The free electrons' plasma energy is 4.34 eV (4.4 along a, 4.2 along b and 4.4 along c). The mean ε₁ first rises through zero at 1.75 eV, but with an ε₂ of 6.9 that is too damped to count as a plasmon. The lowest zero that is sharp, or has little loss, is the plasmon at 13.79 eV.", "Up to 8 eV, the mean ε₂ of the transitions between bands has a local peak of 14 at 3.5 eV. It is already over 1 at 0.3 eV, the lowest energy that is looked at, so no onset is given. A clear window, in which it stays under 1 just above the plasmon, is looked for only where the plasmon lies under 5 eV.", "At 633 nm, depending on the polarisation, it reflects 36% along a, 32% along b and 36% along c, a contrast of 4 points.", "Between 0.5 and 5 eV, a small sphere of it in water absorbs with its most prominent peak at 1.61 eV, where its cross-section for each volume is 28 μm² per μm³ and ε is −3.9 + 5.9i for the polarisation that absorbs most. By 5 eV that cross-section has risen further, to 51. The sphere's plasmon needs ε₁ near −3.5 and a small ε₂.", "From 1.71 eV to 1.79 eV, ε₁ is negative for one polarisation and positive for another, and that is the widest of several such stretches. But to count as hyperbolic it has to be larger in size than ε₂ in both, and no such range is 0.05 eV wide. Within that stretch it comes nearest at 1.75 eV, where ε is −0.33 + 6.7i along a, −0.72 + 6.7i along b and 0.88 + 7.3i along c.", "The remaining notes are on the crystal's structure and ground state.", "The crystal's relaxation began in space group P2/m with 12 atoms in the primitive cell, and ended within 0.03 Å of the higher symmetry of space group Cmmm."]}, "run_times": {"this_property": ["r²SCAN single point with independent-particle optics (12 atoms, 320 k-points, 80-point k-mesh for the optics, 201 bands, k·p interpolation between the k-points): 2.7 min on 4 vCPUs (AMD EPYC)."]}}